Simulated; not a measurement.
{"formula": "GaCrCl2F", "space_group": "P4/mmm", "property": "magnetic ordering temperature, exchange couplings and magnons", "method": {"name": "r²SCAN+U (U = 1 eV on Cr) fit to collinear orders' energies, with a classical Monte Carlo", "program": "The DFT code and UppASD 6.0.2", "known_error": "On oxides and fluorides with a U it was mostly too low, and came within a quarter of the measured ordering temperature for 7 of 9 in our first test but only 1 of 11 in a second, where it gave 0.1 to 2 times the measured one, and it was far too high for a ferromagnetic iodide."}, "notes": ["These values belong to the calculated collinear order, which may well not be the real one, and another order would have others.", "The couplings are from the energies of collinear orders, with the relaxed crystal held. 16 runs were made, in cells of up to 20 atoms. The k-meshes have 50 to 125 points. The order's distortion, which is averaged out of the structure, is left out of these runs too. It lowers the calculated order, so the model can understate that order's stability and its ordering temperature.", "The magnons are from linear spin-wave theory without anisotropy.", "The Curie–Weiss temperature is much rougher than an ordering temperature, and can have the wrong sign where couplings compete.", "A coupling's neighbours are the number of such pairs that an atom of its first site has, on average.", "With the same couplings, quantum spins S would have mean-field and Curie–Weiss temperatures (S + 1)/S times as large as these classical ones.", "With a U the couplings and magnons may still be too strong. Classical spins order too low, which can hide that in the temperature.", "The remaining notes are on the crystal's structure and ground state.", "In our tests on five chlorides and bromides, the gap in r²SCAN with a U was up to 1.5 eV too narrow. We have tested no fluoride, whose gap may be several eV too narrow.", "r²SCAN+U can choose the wrong magnetic order, or give one to a crystal that really has none."], "caution": "Some of these results are doubtful; see the notes after them.", "structure": {"cell": {"a": 5.131, "c": 3.884}, "sites": [["Ga", "1a", 0, 0, 0], ["Cr", "1d", 0.5, 0.5, 0.5], ["Cl", "2e", 0, 0.5, 0.5], ["F", "1c", 0.5, 0.5, 0]], "relaxed_in": "r²SCAN+U (U = 1 eV on Cr)", "starting_structure": "a calculated one from the Alexandria database"}, "values": {"neel_temperature_K": 33, "mean_field_temperature_K": 96, "curie_weiss_temperature_K": -53, "model_keeps_the_order": true, "magnon_bandwidth_meV": 15, "fastest_magnon_speed_km_per_s": 5.8, "slowest_magnon_speed_km_per_s": 0.57, "mean_spins_with_what_they_induce_μB": {"Cr": 4.0}, "chief_couplings": [{"pair": "Cr–Cr", "distance_Å": 3.88, "neighbours": 2, "spins": "opposed", "J_meV": -10.1}, {"pair": "Cr–Cr", "distance_Å": 5.13, "neighbours": 4, "spins": "half opposed", "J_meV": 2.6}, {"pair": "Cr–Cr", "distance_Å": 6.43, "neighbours": 8, "spins": "half opposed", "J_meV": 0.12}, {"pair": "Cr–Cr", "distance_Å": 7.26, "neighbours": 4, "spins": "opposed", "J_meV": -1.2}]}, "ground_state": {"method": "r²SCAN+U", "program": "dft", "energy_above_hull_meV_per_atom": 115, "magnetic_order": "antiferromagnetic", "kind_of_order_is_decided_in_this_method": false}, "notes_on_the_results": {"notes": ["They are fitted to E = −Σ J e·e over pairs of unit vectors, so a positive J favours parallel spins. There are 5 couplings, out to 7.8 Å, which take in those of longer bonds. Of the couplings, 1 is too small to tell from none, and taken as none. The fit misses the energies by 0.40 meV per spin, where those energies span 31 meV per spin. So large a misfit could hide weak couplings that matter, so the results are rough.", "All of one atom's couplings add up to: Cr +24.9 meV. In such a sum each counts as positive where it favours this order. In the model, parallel spins lie 19 meV per spin above this order, with the structure held.", "In the model this order is stable against every small turn, so no spiral, canting or other order lies lower.", "In one direction its order has next to no stiffness, since its layers or chains are hardly coupled or since couplings cancel, and a lone layer or chain of such spins never quite orders. So the Monte Carlo's figure is only an estimate: the temperature at which the order spreads across the finite sample that was simulated, or across one of its layers. Whether and where the real crystal orders would depend on its anisotropy and on quantum fluctuations, which are left out.", "The remaining notes are on the crystal's structure and ground state.", "The magnetic order is in doubt, since the runs that ranked the orders may have filled the orbitals differently.", "In its magnetic order, a distortion strains the crystal by up to 0.8%, which is averaged out in the structure that is given."]}, "run_times": {"this_property": ["r²SCAN+U single point, 14 runs (spin-polarised): from 20 s (10 atoms, 80 k-points) to 94 s (20 atoms, 75 k-points) on 4 vCPUs (Intel Xeon), summing to 9.1 min.", "r²SCAN+U single point, 2 runs (20 atoms, 54 k-points, spin-polarised): 10 to 17 s each on 16 vCPUs (Intel Xeon).", "UppASD, classical Heisenberg Monte Carlo temperature scan with the model's ground state and spin waves (2 spins and 18 couplings per cell, supercells of some thousands of spins): 26 s on 16 vCPUs (AMD EPYC).", "Together these used 50 vCPU-minutes."]}}